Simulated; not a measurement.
{"formula": "Ba4Ir3TaO12", "space_group": "R-3m", "property": "band gap", "method": {"name": "HSE06, without phonons or spin–orbit coupling, but for the values that name the coupling", "program": "dft", "known_error": "We have no test on such crystals, and in our tests on nine compounds of Pd, Pt or Ir without moments, none an oxide, fluoride or chloride, HSE06 missed the measured gap by 0.3 eV on average, either way."}, "notes": ["In our tests on eight semiconductors of Ru or Ir, HSE06's gaps were 0.3 eV wider than measured on average, and r²SCAN's were the nearer in six.", "The change that spin–orbit coupling makes to the gap is from HSE06 made self-consistent with it.", "Coordinates of k are in the reciprocal axes of the conventional cell."], "structure": {"cell": {"a": 5.784, "c": 28.613}, "sites": [["Ba", "6c", 0, 0, 0.2145], ["Ba", "6c", 0, 0, 0.3706], ["Ir", "3a", 0, 0, 0], ["Ir", "6c", 0, 0, 0.0877], ["Ta", "3b", 0, 0, 0.5], ["O", "18h", 0.1598, 0.8402, 0.9563], ["O", "18h", 0.1632, 0.8368, 0.5394]], "relaxed_in": "r²SCAN", "starting_structure": "a guess, made by putting other elements into another crystal's structure, and relaxing or resizing it with learned potentials"}, "values": {"band_gap_eV": 1.29, "gap_type": "indirect", "valence_top_at": "zone-boundary point k = (0, 0.5, 1)", "conduction_bottom_at": "Γ", "least_direct_gap_eV": 1.67, "least_direct_gap_at": "zone-boundary point k = (0, 0.5, 1)", "band_gap_with_spin_orbit_eV": 1.21, "least_direct_gap_with_spin_orbit_eV": 1.44}, "ground_state": {"method": "r²SCAN", "program": "dft", "energy_above_hull_meV_per_atom": 0, "band_gap_eV": 0.36, "band_gap_with_spin_orbit_eV": 0.44, "magnetic_order": "none"}, "run_times": {"this_property": ["HSE06 single point with band energies (20 atoms, 64 k-points, bands at 2 k-points): 41 s on 16 vCPUs (AMD EPYC).", "HSE06 single point (20 atoms, 16 k-points): 14 s on 16 vCPUs (AMD EPYC).", "HSE06+SOC single point (20 atoms, 16 k-points): 1.7 min on 16 vCPUs (AMD EPYC).", "Together these used 42 vCPU-minutes."]}}